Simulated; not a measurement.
{"formula": "Al(SH)S", "space_group": "Cmc2_1", "property": "refractive index and optical absorption", "method": {"name": "r²SCAN+rVV10 by independent particles, moved to HSE06's gap, without excitons, local fields, phonons or spin–orbit coupling", "program": "dft", "known_error": "In our tests on 54 crystals with direct gaps over 1.2 eV, it missed the refractive index measured below the gap by 3% on average, while Abbe numbers were about a quarter too high, and absorption near the edge was often only half the measured."}, "notes": ["Local fields would lower the index and the absorption most for light polarised perpendicular to its layers. In our tests on four layered semiconductors, that index less the one within the layers was 0.2 to 0.6 too high, so a large birefringence may be half the real one, and a small one many times too small or of the wrong sign.", "The onsets share the error of HSE06's gap. In our tests on 150 semiconductors to which it gave 1 to 4 eV, HSE06 missed the measured gap by 0.3 eV on average, and was up to about 1 eV too narrow in ionic ones.", "The remaining notes are on the crystal's structure and ground state.", "The gap in r²SCAN+rVV10 is typically 20 to 30% too narrow, by our tests."], "values": {"refractive_index_at_long_wavelengths": 2.16, "electronic_permittivity": 4.67, "refractive_index_at_589_nm": 2.23, "refractive_index_at_589_nm_by_polarisation": {"along a": 2.23, "along b": 2.16, "along c": 2.29}, "birefringence_at_long_wavelengths": 0.117, "birefringence_at_589_nm": 0.131, "abbe_number": 25, "onset_of_direct_absorption_at_1_per_μm_eV": 4.43, "onset_above_band_gap_eV": 1.6, "onset_of_direct_absorption_at_10_per_μm_eV": 5.43, "direct_absorption_at_589_nm_per_μm": 0, "efficiency_of_an_ideal_solar_cell_0.5_μm_thick_by_direct_absorption_percent": 0.1}, "structure": {"cell": {"a": 3.456, "b": 16.533, "c": 4.846}, "sites": [["Al", "4a", 0, 0.1908, 0], ["H", "4a", 0, 0.4347, 0.2621], ["S", "4a", 0, 0.2069, 0.502], ["S", "4a", 0, 0.4093, 0.5264]], "relaxed_in": "r²SCAN+rVV10", "starting_structure": "a calculated one, made by putting other elements into a structure from the Materials Project or the Crystallography Open Database and relaxing it with the learned potential PET-OMat"}, "ground_state": {"method": "r²SCAN+rVV10", "program": "dft", "energy_above_hull_meV_per_atom": 15, "magnetic_order": "none"}, "notes_on_the_results": {"notes": ["Every transition is moved up by 0.55 eV, which makes the least direct gap 2.83 eV, as in HSE06. That is also its band gap.", "The transition across r²SCAN+rVV10's least direct gap, at Γ, is forbidden or nearly so: its Kane energy 2|p|²/m is under 0.01 eV. The first transition at that point whose mean Kane energy is 1 eV or more lies 1.65 eV higher.", "Direct absorption that is under 1 per μm, but can still matter in a thick piece, begins at the least direct gap of 2.83 eV.", "Some polarisation reaches 1 per μm at 4.40 eV, and at 4.61 eV all of them do, a spread of 0.21 eV. By axis, it is first reached at 4.40 eV along a, 4.43 eV along b and 4.61 eV along c.", "Up to 10 eV, the mean ε₂, smoothed by 0.1 eV, has peaks of 9.9 at 6.2 eV, 8.2 at 7.3 eV and 8.7 at 9.3 eV.", "Sunlight (AM1.5G) offers 2.9 mA/cm² above the band gap of 2.83 eV, of which a film 500 nm thick on a mirror, with no reflection at its front, absorbs 0.0. With only the radiative loss of a perfect absorber with that gap, a film's efficiency would be 0.1%."]}, "run_times": {"this_property": ["HSE06 single point with band energies (8 atoms, 100 k-points, bands at 1 k-point): 9 s on 16 vCPUs (AMD EPYC).", "r²SCAN+rVV10 single point with independent-particle optics (8 atoms, 120 k-points, 45 bands, k·p interpolation between the k-points): 27 s on 4 vCPUs (AMD EPYC).", "r²SCAN+rVV10 single point with independent-particle optics (8 atoms, 120 k-points, 1 k-point for the optics, 13 empty bands): 14 s on 4 vCPUs (AMD EPYC).", "Together these used 5.1 vCPU-minutes."]}}